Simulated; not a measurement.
{"formula": "NaYMnWO6", "space_group": "P2_1", "property": "relaxed structure and formation energy", "method": {"name": "r²SCAN+U (U = 1.7 eV on Mn and 3 eV on W)", "program": "dft", "known_error": "On oxides and halides with a U in our tests, it missed measured formation enthalpies by 0.03 eV per atom and volumes by 1% on average. Its competing phases and elements may have used any of our builds. Put on one zero, their energies agreed within 0.13 meV per atom in nine of ten, but about one magnetic run in fifty ended in another state."}, "notes": ["A learned potential took the relaxation's first steps, and DFT finished it. No distortion of lower symmetry was looked for, except any that an order of spins or orbitals brings, so the crystal may be unstable against one.", "The values with spin–orbit coupling rest on a further run, with no atom moved and the spins started along c. All the others leave it out.", "The hull is built from a list of measured and predicted phases of these elements, in the same method. Most of those were relaxed by a learned potential and then loosely by DFT, which in a few left the potential's cell as it was.", "The energies of the metals with a U, and of O₂, F₂ and Cl₂, each have a shift that is fitted to measured formation enthalpies.", "A label such as O1 counts that element's sites, in the structure's order.", "Our list of phases has no other structure of this formula, so none was compared.", "The relaxed crystal is itself among the listed phases, one from the Materials Project.", "Its gap is called direct or indirect in the zone of the magnetic cell, which is twice as large as the crystal's primitive cell and folds its bands.", "The formation energy isn't corrected for spin–orbit coupling.", "In our tests on oxides of divalent Mn or Ni, the gap in r²SCAN with a U was mostly too narrow, by up to 1.8 eV.", "With spin–orbit coupling a gap in r²SCAN+U is usually too narrow, so it needn't be nearer the real one than the gap without.", "r²SCAN+U can choose the wrong magnetic order, or give one to a crystal that really has none."], "caution": "Some of these results are doubtful; see the notes after them.", "values": {"formation_energy_eV_per_atom": -2.702, "energy_above_hull_meV_per_atom": 0, "band_gap_eV": 2.62, "gap_is_direct": true, "least_direct_gap_eV": 2.62, "density_g_per_cm3": 6.24, "volume_Å3_per_atom": 11.89, "magnetic_order": "antiferromagnetic", "kind_of_order_is_decided_in_this_method": true, "net_moment_μB_per_formula_unit": 0.0, "band_gap_with_spin_orbit_eV": 2.49, "dimensions_of_bonding": 3, "is_polar": true, "nearest_neighbours_Å": {"W–O": 1.83, "Mn–O": 2.11, "Y–O": 2.25, "Na–O": 2.3}, "neighbours": {"Na": "8 O (4 at 2.30 to 2.43 and 4 at 2.91 to 2.96 Å) [2 more O at 3.17 to 3.23 Å]", "Y": "8 O at 2.25 to 2.55 Å [1 more O at 3.28 Å]", "Mn": "6 O at 2.11 to 2.26 Å [MnO₆ octahedron, angles 80 to 99°]", "W": "6 O at 1.83 to 2.08 Å [WO₆ octahedron, uneven bonds, angles 81 to 98°]", "O1 and O2": "1 W at 1.96 to 2.01 Å, 1 Mn at 2.13 to 2.26 Å, 2 Y at 2.30 to 2.44 Å and 1 Na at 2.91 to 2.93 Å", "O3": "1 W at 1.83 Å, 1 Mn at 2.13 Å and 2 Na at 2.30 and 2.43 Å", "O4": "1 W at 2.08 Å, 1 Mn at 2.18 Å and 2 Y at 2.25 and 2.30 Å", "O5 and O6": "1 W at 1.85 to 1.88 Å, 1 Mn at 2.11 to 2.19 Å, 2 Na (1 at 2.30 to 2.33 and 1 at 2.93 to 2.96 Å) and 1 Y at 2.50 to 2.55 Å"}, "shortest_distances_of_other_pairs_Å": {"Y–W": 3.19, "Na–Mn": 3.19, "Y–Mn": 3.2, "Na–W": 3.22, "Y–Y": 3.76, "Mn–W": 3.78, "Na–Na": 3.87, "Na–Y": 3.99}, "lowest_mixture_of_other_formulas": [{"formula": "Y2WO6", "space_group": "P2/c", "share_of_atoms": 0.45, "formation_energy_eV_per_atom": -3.321, "structure_is_from": "the Materials Project"}, {"formula": "Na2WO4", "space_group": "Fd-3m", "share_of_atoms": 0.35, "formation_energy_eV_per_atom": -2.284, "structure_is_from": "the Materials Project"}, {"formula": "MnO", "space_group": "Fm-3m", "share_of_atoms": 0.2, "formation_energy_eV_per_atom": -1.97, "structure_is_from": "the Materials Project"}], "energy_above_that_mixture_meV_per_atom": -14}, "structure": {"cell": {"a": 5.393, "b": 5.586, "c": 7.897, "beta": 90.22}, "sites": [["Na", "2a", 0.2483, 0, 0.499], ["Y", "2a", 0.234, 0.1001, 0.9989], ["Mn", "2a", 0.2519, 0.545, 0.7432], ["W", "2a", 0.263, 0.5346, 0.2594], ["O", "2a", 0.0306, 0.8428, 0.8193], ["O", "2a", 0.0689, 0.808, 0.1792], ["O", "2a", 0.1694, 0.5729, 0.48], ["O", "2a", 0.3637, 0.4923, 0.0066], ["O", "2a", 0.4092, 0.2303, 0.2844], ["O", "2a", 0.4395, 0.1994, 0.724]], "relaxed_in": "r²SCAN+U (U = 1.7 eV on Mn and 3 eV on W)", "before_relaxation": {"source": "a calculated one from the Materials Project", "space_group": "P2_1", "cell": {"a": 5.476, "b": 5.678, "c": 7.999, "beta": 90.14}, "sites": [["Na", "2a", 0.2468, 0, 0.499], ["Y", "2a", 0.234, 0.0989, 0.9982], ["Mn", "2a", 0.2528, 0.5427, 0.743], ["W", "2a", 0.2627, 0.5321, 0.2565], ["O", "2a", 0.0304, 0.8412, 0.821], ["O", "2a", 0.0691, 0.8076, 0.1771], ["O", "2a", 0.1703, 0.5715, 0.4795], ["O", "2a", 0.3663, 0.488, 0.0069], ["O", "2a", 0.4107, 0.2277, 0.2847], ["O", "2a", 0.4378, 0.1985, 0.7249]]}}, "notes_on_the_results": {"notes": ["Through its 8 O, Na shares faces with 1 Mn and 1 W, edges with 2 Na, 2 Y, 2 Mn and 2 W, and corners with 2 Na, 4 Y, 1 Mn and 1 W. Through its 8 O, Y shares faces with 1 Mn and 1 W, edges with 2 Na, 2 Y, 2 Mn and 2 W, and corners with 4 Na, 2 Y, 1 Mn and 1 W. Through its 6 O, Mn shares faces with 1 Na and 1 Y, edges with 2 Na and 2 Y, and corners with 1 Na, 1 Y and 6 W. Through its 6 O, W shares faces with 1 Na and 1 Y, edges with 2 Na and 2 Y, and corners with 1 Na, 1 Y and 6 Mn.", "The formation energy is relative to bcc Na, hcp Y (ferromagnetic in r²SCAN, unlike the real metal; the moments lower that metal by about 40 meV per Y atom), Mn's fitted energy, W's fitted energy and O₂'s fitted energy.", "Occupations of the d shells' natural orbitals, out of 1 for each spin, with U = 1.7 eV on Mn and 3 eV on W: Mn, majority 1.00, 0.99 × 2, 0.98, 0.97 and minority 0.10, 0.09, 0.03 × 3; W, majority 0.40 × 2, 0.35, 0.34 × 2 and minority 0.40, 0.39, 0.34 × 2, 0.32.", "Its band edges weren't searched for again with spin–orbit coupling, so its gap with that may be too wide."]}, "run_times": {"relaxation_and_ground_state": ["The learned potential PET-OMat, first guess at the structure, which DFT may not use (20 atoms): 14 s on 4 vCPUs (AMD EPYC).", "r²SCAN+U single point, 4 runs (spin-polarised): from 95 s (20 atoms, 36 k-points) to 5.1 min (20 atoms, 192 k-points) on 4 vCPUs, summing to 12 min.", "r²SCAN+U relaxation (20 atoms, 36 k-points, spin-polarised, 6 steps): 98 s on 4 vCPUs (Intel Xeon Platinum 8488C).", "r²SCAN+U single point, 9 runs (spin-polarised, light settings): from 9 s (20 atoms, 36 k-points) to 32 s (40 atoms, 20 k-points) on 16 vCPUs, summing to 2.5 min.", "r²SCAN+U single point, 4 runs (20 atoms, spin-polarised, light settings): from 20 s (36 k-points) to 36 s (40 k-points) on 4 vCPUs, summing to 1.8 min.", "r²SCAN+U single point with band energies, 2 runs (40 atoms, 96 k-points, spin-polarised): 71 s (bands at 22 k-points) and 1.9 min (bands at 72 k-points) on 16 vCPUs (AMD EPYC).", "r²SCAN+U single point with band energies (40 atoms, 12 k-points, bands at 12 k-points, spin-polarised): 2.1 min on 4 vCPUs (Intel Xeon Platinum 8488C).", "r²SCAN+U+SOC single point with band energies (40 atoms, 12 k-points, bands at 12 k-points): 21 s on one H100 GPU.", "Together these used 2.7 vCPU-hours and 21 s of an H100."]}}